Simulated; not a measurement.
{"formula": "Tl6SnBr8", "space_group": "R-3", "property": "spin–orbit splittings at the band edges", "method": {"name": "r²SCAN with spin–orbit coupling", "program": "dft", "known_error": "In our tests on 11 semiconductors with no atom heavier than tellurium, r²SCAN's split-off energies were typically 5% under the measured ones (in Carrier and Wei, arXiv:cond-mat/0403409), while its gaps are usually too narrow, and its spin splittings have had only one test against measurement (Sakano et al., arXiv:1205.3005)."}, "notes": ["The bands, and so the gap, were made self-consistent with spin–orbit coupling, with no atom moved.", "The crystal has an inversion, which with time reversal keeps every level twofold, so no band's spins are split.", "Coordinates of k are in the reciprocal axes of the conventional cell.", "The remaining notes are on the crystal's structure and ground state.", "Without spin–orbit coupling, the gap in r²SCAN+rVV10 of a halide of Tl or Pb is typically about 10% too narrow.", "With spin–orbit coupling a gap in r²SCAN+rVV10 is usually too narrow, so it needn't be nearer the real one than the gap without."], "structure": {"cell": {"a": 9.709, "c": 19.192}, "sites": [["Tl", "18f", 0.0134, 0.4008, 0.9221], ["Sn", "3a", 0, 0, 0], ["Br", "6c", 0, 0, 0.3331], ["Br", "18f", 0.0037, 0.2528, 0.0873]], "relaxed_in": "r²SCAN+rVV10", "starting_structure": "a calculated one from the Alexandria database"}, "values": {"r²SCAN_gap_without_the_coupling_eV": 2.88, "r²SCAN_gap_with_the_coupling_eV": 2.62, "valence_top_at": "near k = (0.42, 0.13, 0.17)", "conduction_bottom_at": "near k = (0.56, −0.29, 0.79)", "valence_spin_splitting_meV": 0, "valence_spin_splitting_coefficient_α_eV_Å": 0, "conduction_spin_splitting_meV": 0, "conduction_spin_splitting_coefficient_α_eV_Å": 0}, "ground_state": {"method": "r²SCAN+rVV10", "program": "dft", "energy_above_hull_meV_per_atom": 35, "magnetic_order": "none"}, "notes_on_the_results": {"notes": ["Without the coupling, neither edge is a threefold level that lies clear of the other bands, so no split-off energy is given."]}, "run_times": {"this_property": ["r²SCAN single point, 2 runs (15 atoms): 15 s (80 k-points) and 18 s (3×3×3 k-mesh) on 4 vCPUs.", "r²SCAN single point with band energies, 3 runs (15 atoms, 3×3×3 k-mesh): from 11 s to 15 s (both of those: bands at 45 k-points) on 16 vCPUs (Intel Xeon), summing to 38 s.", "r²SCAN+SOC single point with band energies (15 atoms, 3×3×3 k-mesh, with a search for the band edges over many further k-points): 30 s on 16 vCPUs (Intel Xeon).", "Together these used 20 vCPU-minutes."]}}